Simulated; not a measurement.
{"formula": "Pt2GeSi2", "space_group": "P2_1/m", "property": "electric field gradients and quadrupole couplings", "method": {"name": "r²SCAN", "program": "dft", "known_error": "These runs use's own PAW data, which differ from the ground state's."}, "notes": ["The gradients are for atoms at rest. Vzz is the tensor's principal value of largest size. A coupling is the size of eQVzz/h, for the isotope's tabulated quadrupole moment Q (Stone, IAEA, INDC(NDS)-0833, 2021). A site's number counts its element's sites in the structure's order.", "Spin–orbit coupling is left out, which can move the gradients at and beside Pt. In our tests it moved some heavy elements' by next to nothing, and Bi's in Bi₂Se₃ by over half."], "caution": "Some of these results are doubtful; see the notes after them.", "structure": {"cell": {"a": 6.02, "b": 3.613, "c": 7.864, "beta": 92.35}, "sites": [["Pt", "2e", 0.1851, 0.25, 0.4753], ["Pt", "2e", 0.3006, 0.25, 0.8406], ["Ge", "2e", 0.566, 0.25, 0.3635], ["Si", "2e", 0.6876, 0.25, 0.9629], ["Si", "2e", 0.9166, 0.25, 0.7216]], "relaxed_in": "r²SCAN", "starting_structure": "a calculated one from the Alexandria database"}, "values": {"sites": {"Pt1": {"Vzz_1e21_V_per_m2": 6.91, "asymmetry": 0.3, "Vzz_axis": "along b"}, "Pt2": {"Vzz_1e21_V_per_m2": 14.0, "asymmetry": 0.67, "Vzz_axis": "along b"}, "Ge": {"Vzz_1e21_V_per_m2": 9.64, "asymmetry": 0.63, "isotope": "73Ge", "quadrupole_coupling_size_MHz": 45.7, "highest_NQR_line_MHz": 7.37}, "Si1": {"Vzz_1e21_V_per_m2": -2.72, "asymmetry": 0.63}, "Si2": {"Vzz_1e21_V_per_m2": -2.85, "asymmetry": 0.78}}}, "ground_state": {"method": "r²SCAN", "program": "dft", "energy_above_hull_meV_per_atom": 107, "magnetic_order": "none"}, "notes_on_the_results": {"notes": ["By Löwdin's projections in the DFT code, Pt1's d orbitals hold 8.91 electrons, and dxy + dx²−y² − (dxz + dyz)/2 − dz² is −0.03, with z along the axis of Vzz; Pt2's d orbitals hold 8.93 electrons, and dxy + dx²−y² − (dxz + dyz)/2 − dz² is +0.01, with z along the axis of Vzz. These counts move charge from anions to cations, so they compare only between sites with like neighbours, and to about 0.03 electron. A positive imbalance makes Vzz more positive, but uneven p orbitals, which aren't counted, often outweigh it.", "The gradient at Pt1 and Pt2 is what is left of large parts that cancel.", "At Ge, Si1 and Si2, a coarser mesh of k-points may change the gradient by up to a quarter, or by 0.04 × 10²¹ V/m² where it is small.", "We haven't compared a gradient at Pt1 and Pt2 with measurement, so the known error doesn't cover it."]}, "run_times": {"this_property": ["r²SCAN single point with electric field gradients (10 atoms, 2,394 k-points): 30 s on 16 vCPUs (Intel Xeon).", "r²SCAN single point with electric field gradients on a coarser k-mesh as a check (10 atoms, 1,100 k-points): 2.6 min on 4 vCPUs (Intel Xeon).", "r²SCAN single point (10 atoms, 490 k-points): 13 s on 16 vCPUs (AMD EPYC).", "Together these used 22 vCPU-minutes."]}}